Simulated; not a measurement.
{"material": "amorphous Zn₆₃Ga₂₂Si₁₅ oxide", "nominal_atomic_percent": {"Ga": 9.73, "O": 55.75, "Si": 6.64, "Zn": 27.88}, "how_its_cells_were_made": "The learned potential PET-MAD-S 1.6 cooled 6 melts of about 102 atoms (starting temperature 2800 to 3000 K) at 61 to 65 K/ps, with its pressure corrected to DFT's, to 45% of their starting temperature, and then to 300 K in a few ps. VASP, in r²SCAN+rVV10 without spin, then relaxed each glass's atoms and volume at 0 K. Springs kept the hot anions from pairing. So fast a quench leaves more disorder than a real glass has, and the composition may really crystallise or unmix.", "cell": "Number 4 of 6. One cell's values scatter about the glass's.", "atoms_in_the_cell": {"Ga": 10, "O": 58, "Si": 7, "Zn": 29}, "structure": {"method": "A learned potential's quench, last relaxed in r²SCAN+rVV10 by our DFT code.", "cubic_cell_side_angstrom": 10.941, "positions_angstrom": {"Ga": [[2.65, 7.64, 2.87], [8.09, 8.65, 7.9], [1.09, 2.39, 4.51], [4.21, 4.0, 5.27], [9.74, 5.88, 7.03], [5.03, 7.16, 0.88], [8.4, 9.15, 3.13], [10.52, 2.72, 0.57], [0.77, 0.37, 9.32], [5.63, 7.94, 3.78]], "O": [[6.69, 9.45, 3.78], [5.83, 0.28, 0.26], [0.09, 5.36, 5.88], [0.8, 10.34, 5.61], [3.84, 8.05, 4.22], [8.5, 8.86, 9.7], [10.35, 7.24, 1.16], [3.89, 8.48, 1.56], [1.35, 8.94, 2.38], [0.23, 2.08, 9.77], [2.99, 2.55, 5.44], [7.84, 1.3, 2.81], [1.85, 1.01, 3.49], [10.28, 4.22, 1.69], [4.98, 3.75, 3.69], [2.64, 7.85, 10.01], [8.11, 5.07, 3.18], [0.44, 1.93, 6.23], [10.3, 4.71, 8.41], [6.72, 4.01, 9.26], [7.97, 5.58, 0.01], [1.19, 4.16, 3.94], [10.12, 1.1, 1.33], [2.3, 0.68, 8.33], [0.39, 9.7, 10.18], [7.47, 10.28, 7.35], [8.12, 5.26, 6.44], [5.33, 4.3, 6.72], [5.96, 8.21, 10.64], [5.96, 6.73, 2.39], [8.23, 2.07, 7.6], [9.1, 7.68, 3.96], [9.79, 10.44, 3.37], [1.96, 3.83, 8.2], [3.96, 2.48, 10.03], [1.27, 6.88, 4.12], [3.98, 10.64, 5.64], [4.52, 5.76, 10.75], [9.22, 0.44, 5.75], [2.88, 10.93, 0.39], [6.59, 1.13, 5.82], [2.9, 5.41, 5.52], [1.21, 4.93, 10.35], [10.51, 10.89, 7.89], [1.72, 8.84, 7.7], [2.49, 6.08, 1.89], [6.56, 3.56, 0.94], [1.32, 6.43, 8.19], [9.61, 7.72, 7.39], [1.49, 2.86, 1.06], [6.74, 7.41, 8.16], [10.19, 2.11, 3.76], [3.87, 7.3, 7.73], [8.32, 9.36, 1.35], [4.76, 10.22, 8.55], [4.92, 0.8, 2.81], [6.08, 6.91, 5.25], [8.87, 3.07, 10.51]], "Si": [[7.94, 0.75, 6.66], [0.96, 4.95, 8.75], [10.74, 0.42, 6.34], [2.42, 7.6, 8.42], [9.44, 0.98, 2.78], [7.57, 4.02, 10.65], [1.36, 5.48, 4.92]], "Zn": [[4.21, 0.59, 9.82], [3.72, 1.04, 4.31], [2.55, 10.3, 6.8], [6.93, 3.49, 7.34], [7.49, 7.12, 10.05], [1.28, 4.62, 1.96], [10.83, 8.89, 8.33], [4.94, 4.03, 10.18], [6.45, 0.45, 3.98], [5.11, 8.4, 8.89], [9.66, 2.8, 8.7], [6.27, 5.99, 6.97], [2.6, 6.11, 10.94], [6.27, 1.71, 1.5], [7.11, 9.86, 10.92], [2.27, 2.26, 7.22], [6.19, 4.75, 2.71], [9.14, 5.84, 1.54], [4.52, 10.33, 1.48], [9.35, 3.73, 3.39], [3.94, 7.06, 5.83], [0.85, 10.22, 3.7], [10.79, 7.55, 2.98], [2.18, 1.21, 1.61], [7.94, 6.29, 4.7], [5.39, 10.78, 6.88], [9.86, 8.89, 0.3], [2.16, 3.01, 10.14], [1.99, 9.18, 0.43]]}}, "density": {"method": "The volume that VASP's r²SCAN+rVV10 gave after the learned potential's quench.", "known_error": "It was 4% from the measured density (root mean square) in 45 oxide glasses and dense films.", "g_per_cm3": 4.71}, "thermal_conductivity": {"method": "Calculated by the harmonic theory of Allen and Feldman, in r²SCAN+rVV10 without spin, by our plane-wave PAW DFT code. That relaxed the cell's atoms again at its volume, to 0.003 eV/Å, and found its force constants by perturbation theory, at 500 eV and Γ. They were interpolated to 4×4×4 wavevectors, with the long-ranged forces of the Born charges. A mode's diffusivity sums its couplings to the others by the heat flux, and we gave that sum's delta function a Gaussian's standard deviation of 1 meV, which is four spacings of the lower half of the modes. The modes have Bose–Einstein statistics, and the structure is frozen at every temperature. Anharmonicity, the long free paths of sound waves, any electrons' heat and a film's interfaces are left out.", "known_error": "It usually reads low, and it failed its check on films. For about 55 bulk oxide glasses at room temperature, it gave a median 0.8 of the measured value, and 0.65 to 1.1 for eight in ten. About a quarter of those were measured as diffusivities, which we multiplied by our own heat capacities. For 19 oxide and nitride films the median was 0.8 too, but that range was 0.5 to 1.6, and it predicted the changes between one laboratory's films no better than assuming none. In–Zn and In–Ga–Zn oxides read 0.45 to 0.75, and no oxide of Hf or Zr could be checked. Other temperatures are nearly unchecked, and the cold values can be much lower still, as Si₃N₄'s was at 100 K.", "at_300_k_w_per_m_k": 0.694, "along_x_y_and_z_at_300_k_w_per_m_k": [0.715, 0.709, 0.659], "by_temperature_w_per_m_k": {"100 K": 0.43, "150 K": 0.542, "200 K": 0.613, "250 K": 0.661, "300 K": 0.694, "400 K": 0.735, "500 K": 0.758, "600 K": 0.772}}, "dielectric_response": {"method": "Perturbation theory in r²SCAN+rVV10 by our DFT code, on a shifted 2×2×2 mesh, with the ions' part from the harmonic modes at Γ. One soft mode can dominate that part in a cell.", "known_error": "These weren't themselves checked against measurements. In 356 oxide cells both constants were a median 2% above those of a method in VASP, whose static constant erred by about 25% against measured oxides. That one was 1.6 to 1.8 times too high for five of nine films with much La or Zr, and only 0.4 to 0.6 of the four highest measured constants, those of Nb₂O₅, SrTa₂O₆, LaLuO₃ and a bismuth borate.", "electronic_dielectric_constant": 3.44, "static_dielectric_constant": 9.99, "mean_born_charges_e": {"Ga": 2.83, "O": -1.9, "Si": 3.22, "Zn": 2.05}}, "run_times": ["r²SCAN+rVV10 relaxation, perturbation theory with a field and Allen–Feldman sums in our DFT code (104 atoms): 564 s on 16 vCPUs (AMD EPYC)."]}